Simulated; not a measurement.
{"formula": "Ba3Pd8Au", "space_group": "R3m", "property": "optical response and colour of a metal", "method": {"name": "r²SCAN", "program": "dft", "known_error": "In our tests on 21 metals, its reflectance near 633 nm missed the measured one by 4 percentage points in the median, but by 19 to 28 in copper, TiN and AuAl₂, and in an earlier test by 38 in VN."}, "notes": ["The spectrum is that of independent particles, without local fields or spin–orbit coupling. The free electrons' damping isn't calculated, but taken as 0.1 eV. The transitions between bands are smeared by 0.1 eV, and their lifetimes, which would smooth peaks and dips, are left out.", "A reflectance is a flat surface's at normal incidence, and the colour is that of its mirror reflection in daylight. They and ε are means over polarisations. The film is free-standing and has that mean ε, and the sunlight is AM1.5G. The sphere is far smaller than the wavelength, and a value for a range is a mean over photon energy.", "The lowest plasmon is taken as the first energy at which ε₁ rises through zero with an ε₂ under 2, or under 5 if that zero is sharp. The strongest peak of energy loss can lie far higher. Over 8 eV ε₁ often grazes zero, so the plasmon can be many eV wide, and another zero could have counted. Its energy hasn't been tested against measurement."], "structure": {"cell": {"a": 5.617, "c": 27.114}, "sites": [["Ba", "3a", 0, 0, 0], ["Ba", "3a", 0, 0, 0.1293], ["Ba", "3a", 0, 0, 0.5167], ["Pd", "3a", 0, 0, 0.3166], ["Pd", "3a", 0, 0, 0.8175], ["Pd", "9b", 0.1663, 0.8337, 0.9024], ["Pd", "9b", 0.1664, 0.8336, 0.3991], ["Au", "3a", 0, 0, 0.6441]], "relaxed_in": "r²SCAN", "starting_structure": "a calculated one from the Alexandria database"}, "values": {"unscreened_plasma_energy_of_free_electrons_eV": 2.91, "least_unscreened_plasma_energy_over_polarisations_eV": 2.72, "polarisation_of_plasmon_and_onset": "none, as they are those of the mean ε", "lowest_plasmon_eV": 23.12, "interband_onset_eV": null, "reflectance_percent": {"450 nm": 48, "550 nm": 49, "633 nm": 47, "650 nm": 47}, "permittivity_at_633_nm": {"ε1": 6.6, "ε2": 18}, "interband_ε2": {"0.5 eV": 39, "0.75 eV": 32, "1 eV": 17, "1.25 eV": 15, "1.5 eV": 15, "2 eV": 18, "3 eV": 12, "5 eV": 6.4}, "colour_CIELAB": {"L*": 75, "a*": -1, "b*": 1, "C*": 1}, "sunlight_absorbed_by_an_opaque_piece_percent": 51, "daylight_through_a_10_nm_film_percent": 25, "width_of_hyperbolic_range_eV": 0.0, "absorption_of_a_small_sphere_in_water_um2_per_um3": {"400 to 700 nm": 15, "700 to 1350 nm": 6.6}, "mean_interband_ε2_from_800_to_2500_nm": 22}, "ground_state": {"method": "r²SCAN", "program": "dft", "energy_above_hull_meV_per_atom": 83, "magnetic_order": "none"}, "notes_on_the_results": {"notes": ["The free electrons' plasma energy is 2.91 eV (3.0 across c and 2.7 along c). The mean ε₁ first rises through zero at 1.06 eV, but with an ε₂ of 16 that is too damped to count as a plasmon. The lowest zero that is sharp, or has little loss, is the plasmon at 23.12 eV.", "Up to 8 eV, the mean ε₂ of the transitions between bands has a local peak of 18 at 2.1 eV. It is already over 1 at 0.3 eV, the lowest energy that is looked at, so no onset is given. A clear window, in which it stays under 1 just above the plasmon, is looked for only where the plasmon lies under 5 eV.", "At 633 nm, depending on the polarisation, it reflects 46% across c and 50% along c, a contrast of 3 points by the unrounded values.", "The absorption of a small sphere of it in water has no strong, clear peak between 0.5 and 5 eV, but rises to 75 μm² per μm³ by 5 eV. The sphere's plasmon needs ε₁ near −3.5 and a small ε₂.", "From 2.90 eV to 3.39 eV, ε₁ is negative for one polarisation and positive for another, and that is the widest of several such stretches. But to count as hyperbolic it has to be larger in size than ε₂ in both, and no such range is 0.05 eV wide. Within that stretch it comes nearest at 3.13 eV, where ε is 1.1 + 12i across c and −1.1 + 12i along c."]}, "run_times": {"this_property": ["r²SCAN single point with independent-particle optics (12 atoms, 256 k-points, 224 bands, k·p interpolation between the k-points): 2.1 min on 4 vCPUs (AMD EPYC)."]}}